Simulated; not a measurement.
{"formula": "Y2MgIr4Si3", "space_group": "P-4m2", "property": "plasma frequency and Fermi velocity", "method": {"name": "r²SCAN", "program": "The DFT code and BoltzTraP2 26.3.1", "known_error": "In our tests on 28 metals, its plasma frequencies missed the measured ones by 13% in the median and were mostly too high, most of all in the magnets Fe and FeSn, at 1.7 and 2.6 times the measured."}, "notes": ["BoltzTraP2 interpolated the bands from 135 irreducible k-points. The sums over the Fermi surface are at 300 K, without spin–orbit coupling. The plasma frequency is Drude's, unscreened. All electrons are taken to have one mean free path λ, which isn't calculated. Correlations that make electrons heavier are left out."], "values": {"plasma_frequency_eV": 3.9, "rms_fermi_velocity_1e5_m_per_s": 4.06, "resistivity_times_mean_free_path_1e-16_ohm_m2": 14.7, "lowest_plasma_frequency_eV": 3.47, "highest_plasma_frequency_eV": 4.09, "resistivity_times_mean_free_path_along_best_axis_1e-16_ohm_m2": 13.7, "resistivity_times_mean_free_path_along_worst_axis_1e-16_ohm_m2": 17.1}, "structure": {"cell": {"a": 4.073, "c": 10.282}, "sites": [["Y", "2g", 0, 0.5, 0.2559], ["Mg", "1a", 0, 0, 0], ["Ir", "1c", 0.5, 0.5, 0.5], ["Ir", "1d", 0, 0, 0.5], ["Ir", "2g", 0, 0.5, 0.8542], ["Si", "1b", 0.5, 0.5, 0], ["Si", "2g", 0, 0.5, 0.625]], "relaxed_in": "r²SCAN", "starting_structure": "a calculated one from the Alexandria database"}, "ground_state": {"method": "r²SCAN", "program": "dft", "energy_above_hull_meV_per_atom": 23, "magnetic_order": "none"}, "notes_on_the_results": {"notes": ["The plasma frequency is 4.09 eV in the ab plane and 3.47 along c, with a root mean square of 3.90. On their own k-mesh, these sums have 0.60 states per eV and atom at the Fermi level.", "The resistivity times λ is 13.7 × 10⁻¹⁶ Ω m² in the ab plane and 17.1 along c, with a harmonic mean of 14.7."]}, "run_times": {"this_property": ["r²SCAN single point with band energies (10 atoms, 256 k-points, bands at 56 k-points): 22 s on 4 vCPUs (AMD EPYC).", "r²SCAN single point with band energies, 2 runs (10 atoms, 256 k-points): 13 s (bands at 135 k-points) and 25 s (bands at 320 k-points) on 16 vCPUs (AMD EPYC).", "BoltzTraP2, band interpolation and Boltzmann transport, 2 runs (10 atoms, 7 bands): 4 s (56 irreducible k-points) and 4 s (135 irreducible k-points) on 4 vCPUs (AMD EPYC).", "Together these used 12 vCPU-minutes."]}}